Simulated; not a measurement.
{"formula": "Pd8Zn3As2", "space_group": "Cmmm", "property": "plasma frequency and Fermi velocity", "method": {"name": "r²SCAN", "program": "The DFT code and BoltzTraP2 26.3.1", "known_error": "In our tests on 28 metals, its plasma frequencies missed the measured ones by 13% in the median and were mostly too high, most of all in the magnets Fe and FeSn, at 1.7 and 2.6 times the measured."}, "notes": ["BoltzTraP2 interpolated the bands from 1170 irreducible k-points. The sums over the Fermi surface are at 300 K, without spin–orbit coupling. The plasma frequency is Drude's, unscreened. All electrons are taken to have one mean free path λ, which isn't calculated. Correlations that make electrons heavier are left out."], "values": {"plasma_frequency_eV": 3.71, "rms_fermi_velocity_1e5_m_per_s": 5.78, "resistivity_times_mean_free_path_1e-16_ohm_m2": 22.2, "lowest_plasma_frequency_eV": 3.28, "highest_plasma_frequency_eV": 4.14, "resistivity_times_mean_free_path_along_best_axis_1e-16_ohm_m2": 19.2, "resistivity_times_mean_free_path_along_worst_axis_1e-16_ohm_m2": 27.5}, "structure": {"cell": {"a": 7.269, "b": 13.173, "c": 4.244}, "sites": [["Pd", "4i", 0, 0.1682, 0], ["Pd", "4i", 0, 0.3865, 0], ["Pd", "8q", 0.2252, 0.1183, 0.5], ["Zn", "2c", 0.5, 0, 0.5], ["Zn", "4g", 0.1918, 0, 0], ["As", "4j", 0, 0.2679, 0.5]], "relaxed_in": "r²SCAN", "starting_structure": "a calculated one from the Alexandria database"}, "ground_state": {"method": "r²SCAN", "program": "dft", "energy_above_hull_meV_per_atom": 77, "magnetic_order": "none"}, "notes_on_the_results": {"notes": ["The plasma frequency is 4.14 eV along c, 3.66 along a and 3.28 along b, with a root mean square of 3.71. On their own k-mesh, these sums have 0.25 states per eV and atom at the Fermi level.", "The resistivity times λ is 19.2 × 10⁻¹⁶ Ω m² along c, 21.3 along a and 27.5 along b, with a harmonic mean of 22.2."]}, "run_times": {"this_property": ["r²SCAN single point with band energies, 8 runs (13 atoms, 224 k-points): from 10 s (bands at 80 k-points) to 29 s (bands at 320 k-points) on 16 vCPUs, summing to 2.5 min.", "BoltzTraP2, band interpolation and Boltzmann transport, 4 runs (13 atoms): from 5 s (7 bands, 80 irreducible k-points) to 10 s (8 bands, 1,170 irreducible k-points) on 4 vCPUs (Intel Xeon), summing to 27 s.", "Together these used 43 vCPU-minutes."]}}